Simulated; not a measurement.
{"formula": "Ti3O3N2", "space_group": "Cmcm", "property": "point defect", "of": {"defect": "Al on Ti's site", "site": ["Ti", "4c", 0, 0.1992, 0.25]}, "method": {"name": "HSE06 supercell at one k-point, with the atoms held where r²SCAN left them after a search in PBEsol, and corrected for its size", "program": "VASP 6.6.1, with our DFT code for the band gap and the permittivities, and pydefect 0.10.1 for the correction", "known_error": "Only two deep acceptors' levels were checked, which were 0.06 and 0.13 eV deeper than measured; it binds localised holes less deeply than our study in r²SCAN, by up to 2 eV in the widest gaps."}, "notes": ["Charges from +1 to −1 were calculated, in a supercell of 80 atoms whose images lie 9.7 Å apart. There, at one mean-value k-point, away from Γ, VASP relaxed nine defect structures with PBEsol, and then, with r²SCAN, the best at each charge that the defect held. A relaxation stops, often at its first step in the second functional, once it is predicted to gain under 4 meV more in the first or 8 meV in the second, and that gain is counted. One that runs out of steps may have up to 50 meV left. The size correction (after Kumagai and Oba) uses a static permittivity of 22 to 58 by axis. Of two sites it is on the one that is lowest at a charge of −1, by 0.31 eV in PBEsol. Its other charges were started only there, and on another site its levels may differ.", "Only the nearest neighbours are listed, so longer bonds may be left out.", "In such a compound of Ti, HSE06's gap may be too wide as well as too narrow, and the levels' depths err with it.", "The remaining notes are on the crystal's structure and ground state.", "The gap in r²SCAN is typically 20 to 30% too narrow, by our tests."], "caution": "Some of these results are doubtful; see the notes after them.", "structure": {"cell": {"a": 3.814, "b": 9.749, "c": 9.833}, "sites": [["Ti", "4c", 0, 0.1992, 0.25], ["Ti", "8f", 0, 0.1433, 0.5528], ["O", "4c", 0, 0.7511, 0.25], ["O", "8f", 0, 0.0449, 0.118], ["N", "8f", 0, 0.3071, 0.0772]], "relaxed_in": "r²SCAN", "starting_structure": "a calculated one from the Materials Project"}, "values": {"host_band_gap_eV": 2.73, "stable_charges": [0, -1], "further_charges_may_be_stable": true, "transition_levels": [{"charges": "0/-1", "above_valence_band_eV": 0.2, "below_conduction_band_eV": 2.53}]}, "ground_state": {"method": "r²SCAN", "program": "our DFT code", "energy_above_hull_meV_per_atom": 14, "magnetic_order": "none"}, "notes_on_the_results": {"notes": ["VASP then ran HSE06 on two of the defect's structures and on the perfect cell, with the atoms held. Those are the states that were stable in r²SCAN or might become so, and the hybrid hasn't tested any other charge. The valence-band top is the perfect cell's highest level, moved by r²SCAN's step from its k-point to the true top, and the gap of 2.7 eV is HSE06's by our DFT code.", "As the Fermi level rises through the gap, the defect's charge goes from 0 to −1. (0/−1) lies 0.20 eV above the valence-band top and 2.53 eV below the conduction-band bottom. No positive state was found to be stable in the gap (but no starting structure put a second hole into the first one's distortion).", "Counting from the valence-band top, the study from r²SCAN's energies, in the same gap, has (0/−1) at 0.08 eV. That study's energy at a charge of 0 isn't plain r²SCAN's, whose self-interaction tends to spread a carrier. The trapped hole's energy is taken from its orbital, as calculated in the same structure without that carrier.", "At a charge of −1, it has 4 O at 1.88 to 1.97 Å and 2 N at 2.04 Å, where Ti had 4 O at 1.98 Å and 2 N at 2.00 Å. At a charge of 0, with one unpaired electron and 50% of the atoms' spin on one N, it has 4 O at 1.86 to 1.96 Å and 2 N at 2.00 to 2.03 Å, where Ti had 4 O at 1.98 Å and 2 N at 2.00 Å.", "At a charge of 0, HSE06 leaves a force of 0.8 eV/Å, net of any in the perfect cell, on an atom, so that state might gain up to some tenths of an eV by relaxing.", "Another form of this crystal is 4 meV per atom lower, so this one may be unstable to a distortion that this supercell can't hold."]}, "run_times": {"this_property": ["Our DFT code, r²SCAN single point (16 atoms, 48 k-points): 15 s on 4 vCPUs (Intel Xeon).", "Our DFT code, HSE06 single point with band energies (16 atoms, 81 k-points, bands at 3 k-points): 98 s on 16 vCPUs (AMD EPYC).", "Our DFT code, r²SCAN single point with band energies (16 atoms, 108 k-points, bands at 4 k-points): 11 s on 4 vCPUs (AMD EPYC).", "Our DFT code, r²SCAN DFPT Γ-point phonons, permittivity and Born charges with their ground state (16 atoms, 80 k-points, further k-points of its own for the field's response): 36 s on 16 vCPUs (AMD EPYC).", "pydefect, finite-size charge corrections, 14 runs: 2 to 4 s each on 4 vCPUs, summing to 41 s.", "Its runs, timed or not, include those on the perfect crystal, and the semilocal search for the defect's structures."]}}